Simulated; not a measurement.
{"formula": "C12H18ClIrO", "space_group": "P-1", "property": "Bader charges", "method": {"name": "r²SCAN+rVV10, with Bader's analysis of the density", "program": "our DFT code", "known_error": "In our tests on over 100 crystals, our DFT code's and VASP's mean charges of an element differed by 0.01 e in the median, and by about 0.3 e at most, in perchlorates, where our DFT code's match a calculation with all the electrons."}, "notes": ["Sites are numbered by element in the order of the structure's list, and are given only where an element's atoms differ by 0.05 e or more.", "A Bader charge is not an oxidation state: in a salt it's usually smaller, and in an alloy it also counts how the atoms share the space.", "Our own script averages the atoms' charges, and gives any maximum of the density on a bond between two like atoms of a non-metal or metalloid to those atoms.", "The values leave out spin–orbit coupling.", "The remaining notes are on the crystal's structure and ground state.", "In a crystal of molecules, the gap in r²SCAN+rVV10 was typically 35 to 45% narrower than by G₀W₀ in our tests."], "values": {"mean_charges_e": {"Ir": 0.79, "H": 0.04, "C": 0.02, "O": -1.22, "Cl": -0.56}, "charges_of_unlike_sites_e": {"H1": 0.02, "H2": 0.04, "H3": 0.07, "H4": 0.01, "H5": 0.05, "H6": 0.03, "H7": 0.06, "H8": 0.0, "H9": 0.05, "H10": 0.03, "H11": 0.04, "H12": 0.07, "H13": 0.04, "H14": 0.03, "H15": 0.04, "H16": 0.04, "H17": 0.04, "H18": 0.04, "C1": 0.99, "C2": -0.18, "C3": -0.01, "C4": -0.09, "C5": 0.0, "C6": -0.01, "C7": -0.11, "C8": -0.09, "C9": -0.13, "C10": -0.07, "C11": 0.0, "C12": 0.0}, "mean_basin_volumes_Å3": {"Ir": 17.0, "H": 6.8, "C": 9.7, "O": 20.6, "Cl": 30.9}}, "structure": {"cell": {"a": 7.477, "b": 7.98, "c": 11.585, "alpha": 77.5, "beta": 79.03, "gamma": 67.22}, "sites": [["Ir", "2i", 0.1355, 0.3555, 0.2704], ["H", "2i", 0.0032, 0.1465, 0.4577], ["H", "2i", 0.009, 0.8158, 0.1568], ["H", "2i", 0.0823, 0.7536, 0.0122], ["H", "2i", 0.1685, 0.2236, 0.5036], ["H", "2i", 0.1426, 0.7603, 0.3395], ["H", "2i", 0.2214, 0.8388, 0.0756], ["H", "2i", 0.1851, 0.504, 0.936], ["H", "2i", 0.2565, 0.0418, 0.4167], ["H", "2i", 0.2418, 0.265, 0.986], ["H", "2i", 0.3041, 0.5878, 0.435], ["H", "2i", 0.3102, 0.9593, 0.8941], ["H", "2i", 0.2959, 0.7729, 0.6382], ["H", "2i", 0.3938, 0.7205, 0.3127], ["H", "2i", 0.429, 0.3492, 0.9172], ["H", "2i", 0.4252, 0.0387, 0.7581], ["H", "2i", 0.4279, 0.9208, 0.599], ["H", "2i", 0.4635, 0.0144, 0.1105], ["H", "2i", 0.4867, 0.2842, 0.4632], ["C", "2i", 0.1086, 0.4907, 0.6804], ["C", "2i", 0.1394, 0.1719, 0.4321], ["C", "2i", 0.1339, 0.7513, 0.0945], ["C", "2i", 0.2525, 0.5621, 0.1473], ["C", "2i", 0.287, 0.6528, 0.3428], ["C", "2i", 0.2925, 0.379, 0.9775], ["C", "2i", 0.3182, 0.5156, 0.2648], ["C", "2i", 0.3248, 0.3994, 0.0958], ["C", "2i", 0.4422, 0.2499, 0.1794], ["C", "2i", 0.4451, 0.3245, 0.2799], ["C", "2i", 0.4436, 0.7762, 0.6172], ["C", "2i", 0.4522, 0.9438, 0.8416], ["O", "2i", 0.2592, 0.3837, 0.652], ["Cl", "2i", 0.03, 0.1517, 0.2006]], "relaxed_in": "r²SCAN+rVV10", "starting_structure": "a measured one from the Crystallography Open Database"}, "ground_state": {"method": "r²SCAN+rVV10", "program": "our DFT code", "energy_above_hull_meV_per_atom": 111, "magnetic_order": "none"}, "notes_on_the_results": {"notes": ["The remaining notes are on the crystal's structure and ground state.", "Its volume ends 6% smaller than in the measured structure from which it began. The calculation leaves out thermal and zero-point expansion."]}, "run_times": {"this_property": ["Our DFT code, r²SCAN+rVV10 single point with Bader charges (66 atoms, 75 k-points): 45 s on 16 vCPUs (Intel Xeon)."]}}